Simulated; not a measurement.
{"formula": "CuScSeS", "space_group": "C2/m", "property": "phonon spectrum", "method": {"name": "harmonic phonons by finite displacements in r²SCAN", "program": "The DFT code for the forces and phonopy 4.13 for the interpolation, with our own scripts for the force constants and sums", "known_error": "In our tests of r²SCAN on insulators without moments, the highest optical frequency at Γ, without any longitudinal shift, was typically 1.3% from the measured one (91 crystals) and the entropy at 298 K 1.2% (62), with nine in ten within about 6 and 4%, but one soft polar mode was 30% too low."}, "notes": ["The force constants are from frozen waves at 6 distinct wavevectors, on a superlattice that is at least 7 Å across.", "The LO–TO splitting is from Born charges and ε∞ found by perturbation theory with r²SCAN.", "The optical frequencies at Γ are without the shift of the longitudinal modes.", "On a superlattice under 10 Å across the displacements may be off by 5% or more, since it has few of the long waves on which they rest.", "The sums over the modes are given whether or not the crystal survives to each temperature, and leave out anharmonicity and thermal expansion.", "An instability between the calculated wavevectors could be missed, as could a weak one to a uniform strain.", "The Debye temperature is that of a Debye spectrum with the same mean frequency, and can lie far from the usual one, which rests on the sound waves.", "The dispersion's lines are in the reciprocal axes of the conventional cell, and run from Γ up to the wave that doubles the primitive cell. A point with * is interpolated, which is least sure for the lowest branches, and can make a real mode imaginary. At ζ = 0 the longitudinal modes have their shift for that direction. On a superlattice under 10 Å across, a low mode with * can be off by half or more, as one was in our test of HfVGe.", "Wavevectors q are in the reciprocal axes of the conventional cell.", "The remaining notes are on the crystal's structure and ground state.", "r²SCAN puts Cu's and Ag's filled d levels too high, so such a compound's gap is typically 0.6 to 1.1 eV too narrow, and can close."], "values": {"has_imaginary_modes": false, "highest_frequency_cm-1": 346, "optical_frequencies_at_gamma_cm-1": [83, 89, 90, 98, 100, 117, 143, 157, 160, 178, 185, 188, 206, 224, 245, 271, 274, 288, 294, 296, 312], "highest_longitudinal_frequency_at_gamma_cm-1": 342, "frequencies_at_zone_boundary_cm-1": {"q = (1, 0, 0)": [37, 43, 82, 84, 97, 98, 104, 118, 123, 134, 137, 154, 175, 184, 197, 201, 218, 236, 270, 275, 289, 295, 314, 343], "q = (0, 0, 1/2)": [47, 53, 70, 77, 92, 92, 96, 98, 121, 143, 146, 173, 177, 184, 205, 228, 233, 249, 266, 290, 292, 294, 298, 309], "q = (1, 0, 1/2)": [62, 63, 82, 85, 92, 99, 100, 107, 133, 137, 144, 164, 173, 184, 201, 213, 232, 239, 265, 279, 292, 295, 306, 338], "q = (1/2, 1/2, 1/2)": [75, 86, 96, 105, 107, 111, 122, 123, 139, 141, 161, 167, 190, 191, 195, 201, 216, 221, 267, 268, 297, 302, 340, 340], "q = (1/2, 1/2, 0)": [77, 90, 100, 102, 110, 116, 121, 125, 143, 146, 166, 170, 191, 192, 200, 206, 228, 235, 267, 269, 286, 287, 341, 343]}, "dispersion_cm-1": {"(ζ, 0, 0)": {"ζ = 0": [0, 0, 0, 83, 89, 90, 97, 100, 117, 143, 157, 161, 178, 185, 191, 206, 225, 245, 271, 274, 288, 294, 296, 340], "ζ = 1/4*": [14, 16, 36, 84, 89, 92, 97, 100, 117, 142, 157, 160, 178, 185, 191, 206, 224, 244, 271, 274, 288, 294, 299, 340], "ζ = 1/2*": [25, 30, 69, 84, 87, 97, 97, 99, 119, 140, 156, 156, 177, 185, 192, 205, 221, 241, 271, 274, 288, 294, 306, 342], "ζ = 3/4*": [34, 39, 83, 84, 97, 99, 99, 104, 121, 136, 147, 155, 176, 185, 195, 203, 218, 238, 270, 274, 289, 295, 312, 343], "ζ = 1": [37, 43, 82, 84, 97, 98, 104, 118, 123, 134, 137, 154, 175, 184, 197, 201, 218, 236, 270, 275, 289, 295, 314, 343]}, "(0, ζ, 0)": {"ζ = 0": [0, 0, 0, 83, 89, 90, 97, 100, 117, 143, 157, 160, 185, 188, 206, 210, 224, 245, 271, 274, 294, 296, 312, 342], "ζ = 1/4*": [57, 64, 87, 97, 101, 103, 114, 118, 125, 142, 162, 162, 189, 195, 202, 216, 227, 232, 270, 274, 285, 291, 319, 345], "ζ = 1/2*": [78, 89, 100, 100, 110, 115, 123, 124, 144, 146, 166, 170, 191, 192, 201, 206, 228, 235, 268, 269, 286, 288, 341, 343], "ζ = 3/4*": [70, 80, 90, 98, 101, 102, 119, 119, 123, 141, 157, 159, 192, 195, 200, 216, 228, 234, 270, 272, 289, 303, 323, 323], "ζ = 1": [37, 43, 82, 84, 97, 98, 104, 118, 123, 134, 137, 154, 175, 184, 197, 201, 218, 236, 270, 275, 289, 295, 314, 343]}, "(0, 0, ζ)": {"ζ = 0": [0, 0, 0, 83, 89, 90, 97, 100, 117, 143, 157, 161, 178, 185, 206, 210, 239, 245, 271, 288, 294, 296, 304, 326], "ζ = 1/8*": [17, 18, 28, 83, 88, 91, 97, 99, 114, 142, 157, 165, 178, 185, 205, 213, 239, 245, 270, 288, 294, 295, 306, 323], "ζ = 1/4*": [32, 35, 53, 82, 86, 92, 97, 99, 112, 141, 155, 171, 178, 184, 205, 221, 237, 244, 268, 290, 293, 294, 307, 314], "ζ = 3/8*": [43, 48, 68, 79, 88, 93, 96, 98, 117, 141, 151, 173, 177, 184, 204, 226, 235, 246, 266, 291, 292, 294, 302, 309], "ζ = 1/2": [47, 53, 70, 77, 92, 92, 96, 98, 121, 143, 146, 173, 177, 184, 205, 228, 233, 249, 266, 290, 292, 294, 298, 309]}}, "density_of_states": {"bin_width_cm-1": 20, "percent_of_modes": [0, 1, 2, 5, 12, 12, 7, 7, 5, 9, 7, 7, 1, 7, 9, 3, 4, 1]}, "mean_frequency_cm-1": 182, "mean_frequency_by_element_cm-1": {"Cu": 118, "Sc": 200, "Se": 153, "S": 257}, "debye_temperature_of_the_mean_frequency_K": 349, "widest_gap_cm-1": 14, "branch_groups": [{"branches": 18, "range_cm-1": [0, 249], "kinetic_energy_percent": {"Se": 33, "Cu": 32, "Sc": 25, "S": 10}}, {"branches": 6, "range_cm-1": [263, 346], "kinetic_energy_percent": {"S": 69, "Sc": 25}}], "zero_point_energy_meV_per_atom": 33.9, "vibrational_free_energy_meV_per_atom": {"50 K": 33, "100 K": 30, "200 K": 12, "298 K": -16, "600 K": -145, "1000 K": -375}, "vibrational_entropy_J_per_K_mol_atoms": {"50 K": 3.0, "100 K": 10.3, "200 K": 23.1, "298 K": 32.0, "600 K": 48.7, "1000 K": 61.3}, "isochoric_heat_capacity_J_per_K_mol_atoms": {"50 K": 6.5, "100 K": 14.8, "200 K": 21.3, "298 K": 23.2, "600 K": 24.5, "1000 K": 24.8}, "isochoric_specific_heat_at_298_K_J_per_g_K": 0.422, "mean_on_site_force_constant_N_per_m": {"Cu": 62, "Sc": 119, "Se": 123, "S": 135}, "rms_displacement_along_one_axis_at_298_K_Å": {"Cu": 0.113, "Sc": 0.09, "Se": 0.086, "S": 0.086}, "rms_displacement_along_one_axis_at_0_K_Å": {"Cu": 0.051, "Sc": 0.047, "Se": 0.041, "S": 0.049}, "rms_displacement_by_axis_at_298_K_Å": {"Cu": {"a": 0.104, "b": 0.108, "c": 0.129}, "Sc": {"a": 0.092, "b": 0.084, "c": 0.09}, "Se": {"a": 0.081, "b": 0.092, "c": 0.086}, "S": {"a": 0.086, "b": 0.078, "c": 0.092}}}, "structure": {"cell": {"a": 13.948, "b": 3.779, "c": 6.601, "beta": 115.74}, "sites": [["Cu", "4i", 0.0648, 0, 0.3909], ["Sc", "4i", 0.2534, 0, 0.2649], ["Se", "4i", 0.1269, 0, 0.8069], ["S", "4i", 0.3655, 0, 0.6914]], "relaxed_in": "r²SCAN", "starting_structure": "a calculated one, made by putting other elements into a structure from the Materials Project or the Crystallography Open Database and relaxing it with the learned potential PET-OMat"}, "ground_state": {"method": "r²SCAN", "program": "dft", "energy_above_hull_meV_per_atom": 1, "magnetic_order": "none"}, "notes_on_the_results": {"notes": ["The zone's boundary is listed only where a wave doubles the cell. The softest mode there has 34% of its kinetic energy on Se, 28% on Cu, 23% on Sc and 15% on S, and moves the atoms mostly along c."]}, "run_times": {"this_property": ["r²SCAN single point, 17 runs (8 atoms, 192 k-points): 17 to 32 s each on 4 vCPUs (AMD EPYC), summing to 7.8 min.", "r²SCAN single point, 48 runs (16 atoms, 96 k-points): 11 to 35 s each on 16 vCPUs, summing to 15 min.", "r²SCAN DFPT permittivity and Born charges with their ground state (8 atoms, 144 k-points, further k-points of its own for the field's response): 35 s on 16 vCPUs (AMD EPYC).", "phonopy, phonon spectrum and thermal properties from given force constants (8 atoms): 4 s on 4 vCPUs (AMD EPYC).", "phonopy, phonon density of states from given force constants (8 atoms): 3 s on 4 vCPUs (AMD EPYC).", "phonopy, phonon dispersion from given force constants (8 atoms): 2 s on 4 vCPUs (AMD EPYC).", "Together these used 4.6 vCPU-hours."]}}